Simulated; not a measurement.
{"formula": "Na2S", "space_group": "Fm-3m", "property": "quasiparticle band gap", "method": {"name": "G₀W₀ from r²SCAN, without phonons or spin–orbit coupling", "program": "dft", "known_error": "In our tests on 44 semiconductors without heavy atoms, none an oxide, G₀W₀ from r²SCAN missed the measured band gap by 0.15 eV on average, and was more often too wide."}, "notes": ["Excitons absorb light below this gap: by some tens of meV in a covalent semiconductor, by up to several tenths of an eV in an oxide, and by 1 to 4 eV where molecular ions or separate groups, such as NO₂⁻ or VO₄³⁻, hold them.", "The DFT code gives the quasiparticle levels, and our own scripts extrapolate them in plane waves and k-points and interpolate them onto a denser mesh of k-points.", "Coordinates of k are in the reciprocal axes of the conventional cell."], "caution": "Some of these results are doubtful; see the notes after them.", "values": {"band_gap_eV": 4.73, "gap_type": "direct, or nearly so", "valence_top_at": "Γ", "conduction_bottom_at": "Γ", "least_direct_gap_eV": 4.73, "numerical_error_eV": 0.06, "quasiparticle_weight_at_valence_top": 0.77, "quasiparticle_weight_at_conduction_bottom": 0.83, "gap_between_the_same_states_in_r²SCAN_eV": 3.09, "gap_between_the_same_states_with_bare_exchange_eV": 9.4}, "structure": {"cell": {"a": 6.509}, "sites": [["Na", "8c", 0.25, 0.25, 0.25], ["S", "4a", 0, 0, 0]], "relaxed_in": "r²SCAN", "starting_structure": "a measured one from the Crystallography Open Database"}, "ground_state": {"method": "r²SCAN", "program": "dft", "energy_above_hull_meV_per_atom": 0, "band_gap_eV": 3.09, "magnetic_order": "none"}, "notes_on_the_results": {"notes": ["Other k-points, in another valley or along a flat band, lie so near an edge in energy that whether the gap is direct is too close to tell. Taken at face value, the valence band is 0.01 eV lower at a point near k = (0.19, 0.19, 0.04) than at Γ.", "On 64 k-points, with the screening and the empty bands cut off at 100 eV, G₀W₀'s gap is an unconverged 4.47 eV. Extrapolating the mesh, from 27 and 64 points, changes that by +0.04 eV. Extrapolating the basis, by runs with harder PAW files and cutoffs of up to 400 eV on a coarser mesh, and by a remainder that is fitted to higher cutoffs in small cells, changes it by +0.22 eV. The numerical error is about ±0.06 eV, mostly from the basis.", "The remaining notes are on the crystal's structure and ground state.", "Learned potentials relaxed some other structures of this formula and put them higher, and DFT didn't calculate them, so one may still be lower."]}, "run_times": {"this_property": ["G₀W₀@r²SCAN quasiparticle energies with their ground state, 6 runs (3 atoms): from 5 s (2×2×2 k-mesh, 169 bands, 100 eV screening cutoff) to 18 s (2×2×2 k-mesh, 1,265 bands, 400 eV screening cutoff) on 4 vCPUs (Intel Xeon), summing to 60 s.", "r²SCAN single point with band energies (3 atoms, 5×5×5 k-mesh, bands at 7 k-points): 4 s on 4 vCPUs (Intel Xeon).", "Together these used 4.3 vCPU-minutes."]}}